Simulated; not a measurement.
{"formula": "La6RhSn2", "space_group": "P-62m", "property": "orbital make-up of the electronic states", "method": {"name": "r²SCAN, with Löwdin's projections of the states", "program": "our DFT code", "known_error": "In our tests on 61 crystals, our DFT code and VASP agreed within 0.05 eV on a centre and 1 point on a share nine times in ten, but another choice of orbitals often changes a share by 10 to 60% of itself, and typically moves a centre by 0.1 eV, or by 0.3 for an early metal's d and 0.7 for a metal's p."}, "notes": ["Our DFT code projects the states on free atoms' orbitals, made orthogonal by Löwdin's method, and our own script averages over energy, so counts and shares are approximate.", "A shell's centre is the mean energy of the middle 80% of its filled states, over all its element's atoms, and its marks are the means around their 10% and 90% points. Its count includes its share of the bonds, so a formally empty shell has one too.", "Energies are from the Fermi level, and states are counted down to −12 eV, or −17 for La 5d, Sn 5s and Sn 5p. A shell may have gaps between its marks, so its centre is a mean and needn't be a level. Weight in a distant band can pull a mark far out, and the centre too.", "Densities of states are of both spins, and are converged to about 5%, except beside narrow peaks and in dips. Those at the Fermi level are averaged over about 0.1 eV, so beside a steep edge they take in its tail.", "The rest of the states lies in shells that aren't named, such as most elements' outer s, or in no orbital, as between the atoms. Most metals' empty p shells aren't projected on, so their neighbours' counts and shares take in part of that weight.", "The d shell of La is wide enough to take in part of the neighbours' states, so its weight in the filled states and at the Fermi level can be too high.", "The f shell of La is empty in the free atom, so its count is mixed in from other states, and its weight in the filled states and at the Fermi level depends much on the projection.", "These states are calculated without spin–orbit coupling, which would split Sn 5p.", "The remaining notes are on the crystal's structure and ground state.", "r²SCAN can give a metal moments that are too large, or that the real one lacks, and can choose the wrong order."], "caution": "The crystal's structure or ground state is in some doubt; see the notes after the results.", "structure": {"cell": {"a": 8.691, "c": 4.377}, "sites": [["La", "3f", 0.4122, 0, 0], ["La", "3g", 0.7632, 0, 0.5], ["Rh", "1a", 0, 0, 0], ["Sn", "2d", "1/3", "2/3", 0.5]], "relaxed_in": "r²SCAN", "starting_structure": "a calculated one from the Alexandria database"}, "values": {"filled_shells": {"La 5d": {"electrons_per_atom": 2.2, "centre_eV": -1.44, "lower_mark_eV": -3.9, "upper_mark_eV": -0.2}, "La 4f": {"electrons_per_atom": 0.1, "centre_eV": -1.19, "lower_mark_eV": -2.9, "upper_mark_eV": -0.1}, "Rh 4d": {"electrons_per_atom": 8.3, "centre_eV": -2.51, "lower_mark_eV": -2.9, "upper_mark_eV": -1.8}, "Sn 5s": {"electrons_per_atom": 1.3, "centre_eV": -6.95, "lower_mark_eV": -7.3, "upper_mark_eV": -6.2}, "Sn 5p": {"electrons_per_atom": 2.9, "centre_eV": -1.6, "lower_mark_eV": -2.6, "upper_mark_eV": -0.6}}, "states_at_the_fermi_level_per_eV_per_atom": 0.96, "mean_states_per_eV_per_atom_in_ranges_from_the_fermi_level": {"−1.5 to 0 eV": 0.87, "−0.3 to 0 eV": 1.04, "0 to 0.3 eV": 0.97, "0 to 1.5 eV": 1.2}, "shares_at_the_fermi_level_percent": {"La 5d": 70, "La 4f": 7, "Sn 5p": 6, "Rh 4d": 4, "Sn 5s": 1, "the rest": 12}, "states_at_the_fermi_level_per_eV_per_atom_of_its_element": {"La 5d": 1.01, "La 4f": 0.1, "Rh 4d": 0.32, "Sn 5s": 0.023, "Sn 5p": 0.28}}, "ground_state": {"method": "r²SCAN", "program": "our DFT code", "energy_above_hull_meV_per_atom": 47, "magnetic_order": "antiferromagnetic"}, "notes_on_the_results": {"notes": ["Within 1.5 eV of the Fermi level the density of states, per eV and atom and averaged over about 0.1 eV, is highest (1.56) at +1.35 eV. Within 1.5 eV of the Fermi level it is lowest (0.53) at −0.90 eV.", "The remaining notes are on the crystal's structure and ground state.", "In its magnetic order, a distortion shifts atoms by up to 0.04 Å, which is averaged out in the structure that is given."]}, "run_times": {"this_property": ["Our DFT code, r²SCAN single point with density of states, 2 runs (18 atoms, 600-point k-mesh for the density of states, spin-polarised): 18 min (96 k-points) and 42 min (288 k-points) on 32 vCPUs.", "Our DFT code, r²SCAN single point with density of states, with its SCF unconverged (18 atoms, 288 k-points, 600-point k-mesh for the density of states, spin-polarised): 48 min on 16 vCPUs (AMD EPYC).", "Together these used 44 vCPU-hours."]}}